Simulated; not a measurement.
{"formula": "SrIrGa3", "space_group": "Cmcm", "property": "Mössbauer parameters", "of": {"nucleus": "193Ir"}, "method": {"name": "r²SCAN", "program": "dft", "known_error": "These runs use's own PAW data, which differ from the ground state's."}, "notes": ["Spin–orbit coupling is left out, which can move the gradients at and beside Ir. In our tests it moved some heavy elements' by next to nothing, and Bi's in Bi₂Se₃ by over half.", "The line was fitted to shifts from −2.26 to +0.26 mm/s, so one outside that range may be further off."], "values": {"sites": {"Ir": {"isomer_shift_mm_per_s": 0.3, "quadrupole_splitting_mm_per_s": -1.57, "Vzz_1e21_V_per_m2": -9.3, "asymmetry": 0.78, "Vzz_axis": "along a"}}}, "structure": {"cell": {"a": 6.309, "b": 10.355, "c": 6.12}, "sites": [["Sr", "4c", 0, 0.2425, 0.25], ["Ir", "4c", 0, 0.8955, 0.25], ["Ga", "4c", 0, 0.6621, 0.25], ["Ga", "8e", 0.2658, 0, 0]], "relaxed_in": "r²SCAN", "starting_structure": "a calculated one from the Alexandria database"}, "ground_state": {"method": "r²SCAN", "program": "dft", "energy_above_hull_meV_per_atom": 22, "magnetic_order": "none"}, "notes_on_the_results": {"notes": ["The parameters are for atoms at rest. Velocities are for the γ ray of 73 keV. The splitting has the sign of eQVzz, for the ground level's tabulated quadrupole moment Q of +751 mb (Stone, IAEA, INDC(NDS)-0833, 2021).", "By Löwdin's projections in the DFT code, Ir's d orbitals hold 8.14 electrons, and dxy + dx²−y² − (dxz + dyz)/2 − dz² is +0.14, with z along the axis of Vzz. These counts move charge from anions to cations, so they compare only between sites with like neighbours, and to about 0.03 electron. A positive imbalance makes Vzz more positive, but uneven p orbitals, which aren't counted, often outweigh it.", "The isomer shift is against Ir metal, from the density at the nucleus by a straight line that is fitted to the measured shifts of 7 sites. So few sites make the known error itself unsure, and five of them are complex ions, which we calculated in salts of our own choice."]}, "run_times": {"this_property": ["r²SCAN single point with electric field gradients (10 atoms, 2,000 k-points): 1.7 min on 4 vCPUs (Intel Xeon).", "r²SCAN single point with electric field gradients on a coarser k-mesh as a check (10 atoms, 972 k-points): 56 s on 4 vCPUs (Intel Xeon).", "r²SCAN single point (10 atoms, 448 k-points): 37 s on 4 vCPUs (AMD EPYC).", "Together these used 13 vCPU-minutes."]}}